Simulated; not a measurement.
{"property": "binding of a point defect to a dislocation", "host": "SiC", "host_structure": "4H", "dislocation": "basal 90° Shockley partial", "burgers_vector": "1/3⟨1-100⟩, 1.78 Å long", "line": "⟨11-20⟩", "glide_plane": "(0001)", "core": "Si core", "form": "glide set, with the double-period reconstruction", "defect": "interstitial Si", "series": ["Interstitials at the basal 90° Shockley partial (Si core; double period) in 4H-SiC, by defect", "Interstitial Si at the dislocations of 4H-SiC, by dislocation"], "definition": "The defect's energy in the perfect crystal less that at its best place found at the core, each over the same cell without it, so that a positive value means attraction. The defect is defined by the atoms added and removed, and may take any shape. The main value has the Fermi level at the middle of each method's own gap, and on each side the charge that HSE06 makes stable there, among those found. The cores' own bands keep their filling.", "cell": "A periodic cell of 896 atoms, 12.3 Å long along the line, has two straight dislocations of opposite sign, joined by a ribbon of single Shockley stacking fault. Each lies 19 Å from the nearest other, and the cell was strained to cancel its mean stress, except along the line. The two cores are chemically unlike. One dislocation takes the defect.", "method": "Plane-wave PAW DFT in our DFT code, at 0 K, with no vibrations or spin–orbit coupling. Every run has a cutoff of 330 eV (the middle of its fade, and below the program's default for many elements) and Gaussian smearing of 0.01 eV. r²SCAN relaxed the structures, at its own lattice. The values in HSE06 and a dielectric-dependent r²SCAN hybrid (15.1% exact exchange, which is 1/ε∞ in r²SCAN) are single points on those. Each supercell's energy follows our DFT code's search for lower electronic states, magnetic ones included. The reference is a perfect supercell of 896 atoms with the same length along the line. Forces are under 0.02 eV/Å, at the k-point (¼, ¼, ¼). Charged cells have Kumagai and Oba's correction, with r²SCAN's static permittivity (a mean of 10.0), and the two cells are aligned by the potential at the atoms farthest from the cores. A charge counts only where our own test finds its carriers bound to the defect, and not spread through the cell or along a core. A carrier that only a hybrid's own relaxation would trap is missed.", "search": "At the core the learned potential PET-MAD made 96 relaxations, from unlike hollows and other places and from random leaps. At each charge of the main search another learned potential relaxed 76 starts. In 304 more in all, the interstitial had changed places with a near atom. DFT relaxed 39 structures: the lowest of those, and at other charges its own lowest and some with a bond opened. The perfect crystal was searched likewise, with 28 in DFT.", "known_errors": "This kind of calculation missed its small check against measurements. In Si, r²SCAN binds neutral O 44% and neutral B 90% more strongly than measured, and neutral Au 53% more weakly, though measurements average over sites. A weaker check of sites, mostly against images of nitride alloys, passed with 9 of 10: in eight cases in GaN, AlN and diamond (four from one experiment) r²SCAN puts the solute on the observed side of the core, as its size alone would, and in GaN it picks the dislocation that gathers more Al, but not the one that gathers more Mg. Binding energies in other hosts, and the charge levels, are unchecked. In 15 repeats, a cell with 1.8 times the atoms changed r²SCAN's binding by 0.025 eV (3%) on average, and by up to 0.08 eV (20%) for a charged dopant in GaAs. In 5, a longer line changed it by 0.016 eV (1%) on average. In 29 random cases, two searches from different seeds, one twice as wide and neither with exchanges of atoms, gave main values within 0.05 eV in 25. For a vacancy and an interstitial in SiC they differed by 0.6 and 0.7 eV (19 and 66%). In 6 cases the energy at some charge differed by over 0.1 eV, so the other charges and the levels are less sure. On 67 bindings in 14 semiconductors, r²SCAN in VASP differed by 0.024 eV (2%) on average, and at most by 0.18 eV (43%), for Cu in InP. That leaves out five in which VASP ended in another spin state, and those in which it gave no value. In 58 tests of r²SCAN, PBEsol and RPBE on small cells, these settings gave forces within 0.5% of those at 600 eV with the default cores.", "charge": {"at_the_core": 1, "in_the_perfect_crystal": 2}, "binding_energy_eV": {"r²SCAN": 4.29, "HSE06": 4.11, "dielectric-dependent r²SCAN hybrid": 4.37}, "agreement": "All find attraction. They span 0.26 eV, or 6% of their mean size.", "by_charge": {"+3": {"r²SCAN at the core": "not calculated", "r²SCAN in the perfect crystal": "a central Si with 3 C at 1.83–1.84 Å, 1.0 μB"}, "+2": {"r²SCAN at the core": "1 Si + 3 C at 0.85–2.08 Å from the defect's middle, 0.0 μB", "r²SCAN in the perfect crystal": "a central Si with 3 C + 3 Si at 1.86–2.31 Å, 0.0 μB", "binding_eV": {"r²SCAN": 3.92, "HSE06": 3.83}}, "+1": {"r²SCAN at the core": "1 Si + 3 C at 0.90–2.10 Å from the defect's middle, 1.0 μB", "r²SCAN in the perfect crystal": "a central C with 1 C + 3 Si at 1.44–1.92 Å, 1.0 μB", "binding_eV": {"r²SCAN": 5.1}}, "0": {"r²SCAN at the core": "2 C + 1 Si at 1.04–1.59 Å from the defect's middle, 0.0 μB", "r²SCAN in the perfect crystal": "a central C with 1 C + 3 Si at 1.48–1.85 Å, 0.0 μB", "binding_eV": {"r²SCAN": 4.96, "HSE06": 4.91}}, "−1": {"r²SCAN at the core": "2 C + 1 Si at 0.91–1.77 Å from the defect's middle, 1.0 μB", "r²SCAN in the perfect crystal": "2 Si + 1 C at 0.85–2.08 Å from the defect's middle, 1.0 μB, and metastable, as freeing carriers to a band gains 0.45 eV"}, "−2": {"r²SCAN at the core": "2 C + 1 Si at 0.88–1.83 Å from the defect's middle, 0.0 μB, but not stable while the clean core is neutral, so the core itself may hold these carriers", "r²SCAN in the perfect crystal": "2 Si + 1 C at 0.97–2.09 Å from the defect's middle, 0.0 μB, and metastable, as freeing carriers to a band gains 0.31 eV"}}, "charge_levels": {"about": "Transitions between the charges that count, in eV above the perfect crystal's valence edge, so with no shallow, hydrogen-like ones. HSE06 has only the charges that r²SCAN makes stable in or near its gap, at the core or in the crystal. The core's are given only within the window in which the clean core stays neutral, as judged by the clean array's bands and by opening a bond to trap two carriers.", "r²SCAN": {"crystal's_gap": 2.61, "in_the_perfect_crystal": {"+3/+2": 0.53, "+2/0": 1.8}, "window": [0.48, 2.4], "at_the_core": {"+2/+1": 0.92, "+1/0": 1.63, "0/−1": 2.15}, "binding_eV_with_the_Fermi_level_at_the_window's_ends": [3.86, 5.22]}, "HSE06": {"crystal's_gap": 3.14, "in_the_perfect_crystal": {"+3/+2": 0.87, "+2/0": 2.17}, "window": [0.6, 2.91], "at_the_core": {"+2/+1": 1.29, "+1/0": 1.97, "0/−1": 2.56}, "binding_eV_with_the_Fermi_level_at_the_window's_ends": [3.56, 5.26]}}, "by_place": {"about": "r²SCAN's binding at each unlike place that it relaxed, with the charge 0 there and in the perfect crystal.", "columns": ["x from the core's middle (Å)", "y", "the clean site's volume (% over the crystal's)", "nearest atoms", "binding (eV)"], "rows": [[0.1, 0.3, 5.2, "2 C + 1 Si at 1.04–1.59 Å from the defect's middle", 4.96], [0.2, 0.2, 5.2, "2 C + 1 Si at 0.95–1.58 Å from the defect's middle", 4.94], [0.4, 0.1, 6.6, "2 C + 3 Si at 0.46–2.07 Å from the defect's middle", 4.79], [0.1, 0.5, 4.0, "1 Si + 1 C at 0.43–1.41 Å from the defect's middle", 4.28], [0.6, 0.1, 2.6, "1 C + 2 Si at 0.62–1.56 Å from the defect's middle", 4.25], [-0.1, 0.1, 4.9, "1 C + 2 Si at 1.01–1.53 Å from the defect's middle", 4.08], [1.2, -1.3, 6.9, "a central Si with 1 C + 2 Si at 1.84–2.28 Å", 3.88], [-1.0, -1.9, 5.8, "a central Si with 2 C + 1 Si at 1.85–2.10 Å", 3.61], [1.3, -1.6, 6.8, "a central C with 1 C + 1 Si at 1.42–1.77 Å", 3.4], [0.0, 0.6, 3.7, "2 Si + 2 C at 1.23–1.99 Å from the defect's middle", 3.06], [0.3, 0.6, 5.0, "1 Si + 1 C at 0.42–1.45 Å from the defect's middle", 3.06]]}, "structures_in_r²SCAN": {"about": "Of the main states. Atoms are given in Å from the middle of the defect, with z along the line, and at the core y normal to (0001). The crystal's nearest neighbours are 1.89 Å apart. An interstitial's clean site is the six nearest atoms of the clean cell.", "clean_core": {"period_ang": 6.16, "in_6.16_ang_of_line": {"rings_of_3_4_5_or_7_atoms": {"5": 4, "7": 8}, "atoms_without_their_four_usual_neighbours": {"Si bonded to 3 C and 1 Si": 4}}, "shortest_and_longest_bonds_ang": {"Si–C": [1.83, 2.04], "Si–Si": [2.33, 2.33]}, "least_and_greatest_bond_angle_deg": [94, 134]}, "at_the_core": {"ang_from_the_core's_middle": 0.4, "side": "level with its middle", "clean_site's_Voronoi_volume_percent_over_the_crystal's": 2.7, "electron's_potential_energy_at_the_clean_site_over_the_far_atoms'_eV": -0.02, "nearest_atoms": "1 Si + 3 C at 0.90–2.10 Å from the defect's middle", "host_atoms_that_moved_over_0.3_bonds": 4, "moment_added_to_the_cell_muB": 1.0, "charge_correction_eV": 0.07, "atoms": ["Si -0.38 0.30 -0.76", "C -0.69 -0.36 0.90", "C 0.51 -0.47 1.79", "C -0.01 2.08 -0.27", "C 0.77 -0.46 -1.98", "Si 2.32 0.14 1.43", "Si -2.45 0.18 1.28", "Si -0.88 -2.70 -0.15", "Si 0.34 -2.32 1.67", "Si 0.35 -2.29 -1.94", "Si -2.49 0.30 -1.69", "Si 2.50 0.15 -1.73", "Si -0.83 2.65 1.34", "Si 1.75 2.66 -0.20", "C 3.16 -0.52 -0.13", "Si -0.16 0.28 3.35", "C -3.35 -0.43 -0.21", "Si -0.86 2.77 -1.76"]}, "in_the_perfect_crystal": {"nearest_atoms": "a central Si with 3 C + 3 Si at 1.86–2.31 Å", "host_atoms_that_moved_over_0.3_bonds": 1, "moment_added_to_the_cell_muB": 0.0, "charge_correction_eV": 0.28, "atoms": ["Si 0.00 0.00 0.00", "C 1.76 0.60 0.00", "C -0.88 0.60 1.52", "C -0.88 0.60 -1.52", "Si -0.89 -1.46 -1.55", "Si -0.89 -1.46 1.55", "Si 1.79 -1.46 0.00", "Si 0.98 1.33 1.69", "Si 0.98 1.33 -1.69", "Si -1.95 1.33 0.00", "C 0.92 -2.02 -1.59", "C 0.92 -2.02 1.59", "C -1.84 -2.02 0.00"]}}, "run_times": ["r²SCAN relaxation of the host alone in the dipole's cell, with a search for lower electronic states, in our DFT code (896 atoms): 516 s on 32 vCPUs (AMD EPYC).", "a search of a defect's sites and shapes, with the learned potential PET-MAD, 2 runs (896 atoms): 609 to 737 s each on 16 vCPUs (AMD EPYC, Intel Xeon).", "r²SCAN relaxation of the defect in the dipole's cell, with a search for lower electronic states, in our DFT code, 5 runs (897 atoms): 748 to 6,694 s each on 32 vCPUs (AMD EPYC, Intel Xeon).", "relaxations with a learned potential, and not DFT, 20 runs (897 atoms): 17 to 51 s each on one shared H100.", "r²SCAN relaxation of the defect in the dipole's cell, with a search for lower electronic states, in our DFT code, 34 runs (897 atoms): 34 to 213 s each on one H100.", "HSE06 single point of the defect in the dipole's cell, with a search for lower electronic states, in our DFT code, 5 runs (897 atoms): 60 to 65 s each on one H100.", "HSE06 single point of the host alone in the dipole's cell, with a search for lower electronic states, in our DFT code (896 atoms): 58 s on one H200.", "r²SCAN relaxation of carriers that the clean core traps, in the dipole's cell, with a search for lower electronic states, in our DFT code, 2 runs (896 atoms): 600 to 648 s each on 32 vCPUs (AMD EPYC).", "HSE06 single point of carriers that the clean core traps, in the dipole's cell, with a search for lower electronic states, in our DFT code (896 atoms): 62 s on one H200.", "dielectric-dependent r²SCAN hybrid single point of the defect in the dipole's cell, with a search for lower electronic states, in our DFT code (897 atoms): 85 s on one H100.", "dielectric-dependent r²SCAN hybrid single point of the host alone in the dipole's cell, with a search for lower electronic states, in our DFT code (896 atoms): 86 s on one H100.", "r²SCAN relaxation of the host alone in the perfect supercell, with a search for lower electronic states, in our DFT code (896 atoms): 455 s on 32 vCPUs (AMD EPYC).", "r²SCAN relaxation of the defect in the perfect supercell, with a search for lower electronic states, in our DFT code, 28 runs (897 atoms): 527 to 1,966 s each on 32 vCPUs (AMD EPYC, Intel Xeon).", "HSE06 single point of the defect in the perfect supercell, with a search for lower electronic states, in our DFT code, 3 runs (897 atoms): 60 to 68 s each on one H100.", "HSE06 single point of the host alone in the perfect supercell, with a search for lower electronic states, in our DFT code (896 atoms): 61 s on one H200.", "HSE06 single point of the defect in the perfect supercell, with a search for lower electronic states, in our DFT code (897 atoms): 58 s on one H200.", "dielectric-dependent r²SCAN hybrid single point of the defect in the perfect supercell, with a search for lower electronic states, in our DFT code (897 atoms): 89 s on one H100.", "dielectric-dependent r²SCAN hybrid single point of the host alone in the perfect supercell, with a search for lower electronic states, in our DFT code (896 atoms): 88 s on one H100."]}